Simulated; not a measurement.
{"title": "GeCl₄(g) → GeCl₃* + Cl*, at the two atoms of one dimer (bare Si and bare Si) on otherwise H-covered Si(001)-2×1", "sort": "dissociative adsorption", "process": "epitaxy on Si from the vapour, or its doping, pretreatment or contamination", "equation": "GeCl₄(g) → GeCl₃* + Cl*", "surface": "H-covered Si(001)-2×1: rows of dimers, eight to a cell. Each dangling bond bears H, except at the reacting site. The site is the two atoms of one dimer (Si and Si), which are bare. What it costs to uncover a site isn't counted. In the equation, * marks a group on the surface.", "molecules": ["germanium tetrachloride"], "series": [{"series": "dissociative adsorption, as the reaction changes (crystal: Si; face: (001)-2×1; cover of the other sites: H; at the two atoms of one dimer (bare Si and bare Si))", "what_changes": "the reaction", "here": "GeCl₄(g) → GeCl₃* + Cl*"}, {"series": "dissociative adsorption, as the crystal changes (reaction: GeCl₄(g) → GeCl₃* + Cl*; face: (001)-2×1; cover of the other sites: H; site: the two atoms of one dimer)", "what_changes": "the crystal", "here": "Si, at the two atoms of one dimer (bare Si and bare Si)"}, {"series": "dissociative adsorption, as the face changes (reaction: GeCl₄(g) → GeCl₃* + Cl*; crystal: Si; cover of the other sites: H)", "what_changes": "the face", "here": "(001)-2×1, at the two atoms of one dimer (bare Si and bare Si)"}, {"series": "dissociative adsorption, as the cover of the other sites changes (reaction: GeCl₄(g) → GeCl₃* + Cl*; crystal: Si; face: (001)-2×1; at the two atoms of one dimer (bare Si and bare Si))", "what_changes": "the cover of the other sites", "here": "H"}, {"series": "dissociative adsorption, as the site changes (reaction: GeCl₄(g) → GeCl₃* + Cl*; crystal: Si; face: (001)-2×1; cover of the other sites: H)", "what_changes": "the site", "here": "at the two atoms of one dimer (bare Si and bare Si)"}, {"series": "dissociative adsorption, as the site's atoms change (reaction: GeCl₄(g) → GeCl₃* + Cl*; crystal: Si; face: (001)-2×1; cover of the other sites: H; site: the two atoms of one dimer)", "what_changes": "the site's atoms", "here": "at the two atoms of one dimer (bare Si and bare Si)"}], "method": {"slab": "The slab has 7 atomic layers, and was built at the bulk's r²SCAN+rVV10 lattice constants. Its lowest two layers are held, as is the underside's ending of H. The top's reconstruction and cover were chosen, and weren't tested against others. For this record DFT relaxed all but the 64 held atoms of the slab's 158 (Si₁₁₂H₄₆), in a periodic cell of 15.37 by 15.37 Å at 90° (2.36 nm²) that is 27.5 Å high.", "dft": "Plane-wave PAW DFT in our DFT code, with a cutoff of 510 eV (around which the plane waves fade out), the single k-point (0.25, 0.25), Gaussian smearing of 0.02 eV and a dipole correction. Each gas is one molecule in a box, at the same cutoff. Structures were converged on r²SCAN+rVV10's own forces, to 0.03 eV/Å unless a doubt says otherwise, by our optimiser, in which a learned potential only chooses the next point. Each energy is then a single point with a search for lower electronic states, magnetic ones included. The values in HSE06-D3(BJ), rev-vdW-DF2 and RPBE are such single points on r²SCAN+rVV10's structures, and not those methods' own minima or saddles. RPBE has no dispersion term, so can put a state that dispersion binds, as it does a large adsorbed molecule, far too high.", "search": "Paths were searched with the potential PET-MAD (PET-MAD-S 1.6, learned from r²SCAN without spin), with D3(BJ) added. From 2 choices of reacting atoms it relaxed 96 poses with the bonds half made, tried to climb from 2 of them to saddles, and drove the bonds from 10 other starts, and found 10 paths, repeats included. 2 of the lowest paths were then tried in DFT. The record gives one that runs downhill from the gas if there is one, and otherwise the lowest, preferring those without side reactions. Each saddle has a negative curvature in DFT, and was followed down on both sides. A lower path, or another reaction altogether, may exist. Any barrier between the gas and the path's start wasn't searched for in DFT.", "clusters": "A value “on a cluster” is the slab's in HSE06-D3(BJ), plus the named method's less HSE06-D3(BJ)'s on H12Cl4GeSi9, which is cut from each structure around the reacting atoms, with H on its 12 cut bonds. A gas is its own cluster. Those runs are our DFT code's, all-electron and scalar-relativistic, with the functionals in x2c-TZVPPall with added diffuse functions, and with no counterpoise correction. Whatever the cluster leaves out, such as most of a molecule's binding by dispersion, stays the hybrid's. As a test of the cut, the change from r²SCAN+rVV10 to HSE06-D3(BJ) in the reaction energy differs by 0.12 eV between cluster and slab, or 3% of that value.", "zero_point_terms": "They are harmonic, from the vibrations of 11 atoms at and around the reacting bonds, with all the others held. Each is for r²SCAN+rVV10's own states, and needn't suit a method whose value is between others.", "warnings": "The optimiser's points go through the program's interface for dynamics, which can warn of a trajectory's energy whenever the search jumps to an unrelated structure. A real change of electronic state at a given structure shows against its single point, and is then listed as a doubt."}, "known_errors": ["This sort of step missed our check against measurements. Against 3 measured activation energies of hydrides' and HCl's sticking on Si(001) and Ge(001), with zero-point terms added and the lowest of our mechanisms for each, r²SCAN+rVV10 was off by 0.33 eV on average (98% of their mean size), and too low in each. On the same structures the error was 0.26 eV (77%) in HSE06-D3(BJ), 0.21 eV (62%) in rev-vdW-DF2, 0.19 eV (57%) in RPBE. An apparent activation energy of sticking is only a rough measure of the saddle's energy from the gas.", "In 94 random steps of this kind, a second search with two to four times the tries found a path more than 0.1 eV lower, or one with no barrier, in 6, where barriers averaged 1.0 eV. Six slower ones hadn't ended, and neither search can find a mechanism that wasn't among its routes.", "On our structures, mostly of non-metals, VASP's single points repeated 133 of r²SCAN+rVV10's barriers to 0.008 eV on average (1% of their mean size), and 159 reaction energies to 0.012 eV (1%). A finer k-mesh moved such values by under 0.01 eV on average (under 1%), and by 0.17 eV at most.", "Energies are electronic ones, extrapolated to no smearing, with no zero-point, thermal or entropy terms and no spin–orbit coupling. They hold for this slab and coverage, and the slab's size wasn't varied for this case."], "reacting_bonds": {"site_and_mechanism": "GeCl₃ goes to a surface Si atom and Cl to the other", "bonds_to_form": ["Ge159–Si11", "Cl160–Si12"], "bonds_to_break": ["Ge159–Cl160"]}, "outcome": "One saddle was found on the path.", "values": [{"quantity": "barrier", "definition": "The energy of the saddle less that of the path's start.", "eV": {"r²SCAN+rVV10": 0.09, "HSE06-D3(BJ)": 0.1, "rev-vdW-DF2": 0.04, "RPBE": 0.14, "ωB97M-V on a cluster": 0.15}, "agreement": "The slab's 3 methods with dispersion span 0.06 eV.", "zero_point_term_to_add_eV": {"r²SCAN+rVV10": -0.01}}, {"quantity": "saddle's energy from the gas", "definition": "The energy of the saddle less that of the reactants apart. It's negative where the saddle lies below the gas's level.", "eV": {"r²SCAN+rVV10": -0.31, "HSE06-D3(BJ)": -0.47, "rev-vdW-DF2": -0.37, "RPBE": 0.34, "ωB97M-V on a cluster": -0.4}, "agreement": "The slab's 3 methods with dispersion agree on the sign, and span 0.16 eV, or 52% of r²SCAN+rVV10's value. RPBE, without dispersion, has the opposite sign to r²SCAN+rVV10.", "zero_point_term_to_add_eV": {"r²SCAN+rVV10": 0.0}}, {"quantity": "reverse barrier", "definition": "The energy of the saddle less that of the path's end.", "eV": {"r²SCAN+rVV10": 3.0, "HSE06-D3(BJ)": 3.06, "rev-vdW-DF2": 2.79, "RPBE": 2.51, "ωB97M-V on a cluster": 3.08}, "agreement": "The slab's 3 methods with dispersion span 0.27 eV, or 9% of r²SCAN+rVV10's value.", "zero_point_term_to_add_eV": {"r²SCAN+rVV10": -0.03}}, {"quantity": "largest rise", "definition": "Each method's own largest rise from one state to a later one, between the reactants and the products, among the states that it calculated. In r²SCAN+rVV10 it's from the path's start to the saddle.", "eV": {"r²SCAN+rVV10": 0.09, "HSE06-D3(BJ)": 0.1, "rev-vdW-DF2": 0.04, "RPBE": 0.34, "ωB97M-V on a cluster": 0.15}, "agreement": "The slab's 3 methods with dispersion span 0.06 eV.", "zero_point_term_to_add_eV": {"r²SCAN+rVV10": -0.01}}, {"quantity": "adsorption energy", "definition": "The energy of the path's start less that of the reactants apart. It's negative where the gas binds, before it reacts. Only places near the reacting sites were searched.", "eV": {"r²SCAN+rVV10": -0.4, "HSE06-D3(BJ)": -0.57, "rev-vdW-DF2": -0.41, "RPBE": 0.2, "ωB97M-V on a cluster": -0.54}, "agreement": "The slab's 3 methods with dispersion agree on the sign, and span 0.17 eV, or 42% of r²SCAN+rVV10's value. RPBE, without dispersion, has the opposite sign to r²SCAN+rVV10.", "zero_point_term_to_add_eV": {"r²SCAN+rVV10": 0.01}}, {"quantity": "reaction energy", "definition": "The energy of the path's end less that of the reactants apart. It's negative where the step releases energy. The product is the minimum in which this path ends, and may not be the lowest.", "eV": {"r²SCAN+rVV10": -3.3, "HSE06-D3(BJ)": -3.53, "rev-vdW-DF2": -3.15, "RPBE": -2.17, "ωB97M-V on a cluster": -3.48}, "agreement": "The slab's 3 methods with dispersion agree on the sign, and span 0.38 eV, or 12% of r²SCAN+rVV10's value. RPBE, without dispersion, has the same sign as r²SCAN+rVV10.", "zero_point_term_to_add_eV": {"r²SCAN+rVV10": 0.03}}], "rate_constants": {"about": "log₁₀ of rates in s⁻¹ over one saddle at one site, by harmonic transition-state theory. Each takes its method's energies, and r²SCAN+rVV10's quantum vibrations of the atoms that the zero-point terms cover, with those under 50 cm⁻¹ raised to that. The spread is that of the methods with dispersion. It isn't the whole error, since tunnelling, other paths, anharmonic motion and the other atoms' entropy are left out. None is given where a barrier is too low for the theory, or from a molecule that the method binds by under 3kT. They haven't been checked against measurements, and aren't rates of growth or etching.", "tables": [{"of": "From the gas over the saddle. It's for a free site and an ideal gas at 1 Torr, and holds while adsorbed molecules mostly desorb again. None is given where they would mostly fill the site.", "rates": [{"celsius": 400, "log10_per_second": {"r²SCAN+rVV10": 3.4, "HSE06-D3(BJ)": null, "rev-vdW-DF2": 3.8, "RPBE": -1.5, "ωB97M-V on a cluster": 4.0}}, {"celsius": 600, "log10_per_second": {"r²SCAN+rVV10": 3.1, "HSE06-D3(BJ)": 4.0, "rev-vdW-DF2": 3.4, "RPBE": -0.7, "ωB97M-V on a cluster": 3.6}, "spread_in_decades": 0.9}, {"celsius": 800, "log10_per_second": {"r²SCAN+rVV10": 2.9, "HSE06-D3(BJ)": 3.7, "rev-vdW-DF2": 3.2, "RPBE": -0.1, "ωB97M-V on a cluster": 3.3}, "spread_in_decades": 0.8}, {"celsius": 1000, "log10_per_second": {"r²SCAN+rVV10": 2.8, "HSE06-D3(BJ)": 3.5, "rev-vdW-DF2": 3.1, "RPBE": 0.3, "ωB97M-V on a cluster": 3.2}, "spread_in_decades": 0.7}]}, {"of": "From the path's start over the saddle. The molecule can desorb instead, so this doesn't rank gases by how readily they react.", "rates": [{"celsius": 400, "log10_per_second": {"r²SCAN+rVV10": 11.7, "HSE06-D3(BJ)": 11.6, "rev-vdW-DF2": 12.1, "RPBE": null, "ωB97M-V on a cluster": 11.3}, "spread_in_decades": 0.8}, {"celsius": 600, "log10_per_second": {"r²SCAN+rVV10": 11.9, "HSE06-D3(BJ)": 11.8, "rev-vdW-DF2": 12.1, "RPBE": null, "ωB97M-V on a cluster": 11.5}, "spread_in_decades": 0.6}, {"celsius": 800, "log10_per_second": {"r²SCAN+rVV10": 12.0, "HSE06-D3(BJ)": 11.9, "rev-vdW-DF2": 12.2, "RPBE": null, "ωB97M-V on a cluster": 11.7}, "spread_in_decades": 0.5}, {"celsius": 1000, "log10_per_second": {"r²SCAN+rVV10": 12.0, "HSE06-D3(BJ)": 12.0, "rev-vdW-DF2": 12.2, "RPBE": null, "ωB97M-V on a cluster": 11.8}, "spread_in_decades": 0.4}]}, {"of": "Backwards from the path's end over the saddle.", "rates": [{"celsius": 400, "log10_per_second": {"r²SCAN+rVV10": -9.3, "HSE06-D3(BJ)": -9.8, "rev-vdW-DF2": -7.8, "RPBE": -5.7, "ωB97M-V on a cluster": -10.0}, "spread_in_decades": 2.2}, {"celsius": 600, "log10_per_second": {"r²SCAN+rVV10": -4.2, "HSE06-D3(BJ)": -4.6, "rev-vdW-DF2": -3.0, "RPBE": -1.4, "ωB97M-V on a cluster": -4.7}, "spread_in_decades": 1.7}, {"celsius": 800, "log10_per_second": {"r²SCAN+rVV10": -1.0, "HSE06-D3(BJ)": -1.3, "rev-vdW-DF2": 0.0, "RPBE": 1.3, "ωB97M-V on a cluster": -1.4}, "spread_in_decades": 1.4}, {"celsius": 1000, "log10_per_second": {"r²SCAN+rVV10": 1.2, "HSE06-D3(BJ)": 1.0, "rev-vdW-DF2": 2.1, "RPBE": 3.1, "ωB97M-V on a cluster": 0.9}, "spread_in_decades": 1.2}]}]}, "notes": ["The first path began above the adsorbed complex, and had its top at -0.20 eV from the reactants apart in r²SCAN+rVV10. So the potential also drove the step's bonds from that complex, and DFT tried the lowest of those paths. This record gives the second path. The first's last energy is -3.31 eV.", "HSE06-D3(BJ)'s values, and those on a cluster that build on them, are less sure, since the program warned of the surface before the step and the path's start (dispersion reference change)."], "states": {"about": "All of these are r²SCAN+rVV10's, unless a key names another method. An atom's number is its place in the cell, and a bonded neighbour is any atom within about 1.3 times the sum of the covalent radii, which at a saddle can be a mere contact. Energies count from the surface before the step, with any arriving gas far away. An imaginary wavenumber is from DFT's curvature along a direction that the optimiser's model gave, so its size is a lower limit. Bader's charges are left out where their basins were doubtful, and on a slab with covalent bonds between like atoms, where their signs can mislead. Löwdin's are on another scale, and are too positive by the electrons that their orbitals miss, as their mean shows. A slab's gap and edges are those of the whole thin slab at its k-points, surface states and underside included, so they aren't the material's own. Those points omit Γ, so they can overstate even the slab's gap, and serve only to compare states. Where a molecule has no bound empty level, its LUMO is a state of its box. The dipole is the whole cell's, and is positive where its positive end is on top.", "in_order": [{"state": "the surface before the step", "is": "a minimum", "bonded_neighbours_Å": {"Si11": "Si12 2.30, Si23 2.38, Si27 2.38", "Si12": "Si11 2.30, Si28 2.33, Si24 2.33"}, "loewdin_charges_e": {"Si11": -0.14, "Si12": 0.22, "mean of all atoms": 0.04}, "gap_eV": {"r²SCAN+rVV10": 1.17, "HSE06-D3(BJ)": 1.56}, "band_edges_from_the_vacuum_eV": {"r²SCAN+rVV10": {"highest_filled": -5.15, "lowest_empty": -3.97}, "HSE06-D3(BJ)": {"highest_filled": -5.33, "lowest_empty": -3.77}}, "dipole_e_Å": 0.14}, {"state": "the arriving gas", "is": "a molecule of GeCl₄", "lengths_Å": {"Ge159–Cl160": 2.11}, "bonded_neighbours_Å": {"Ge159": "Cl160 2.11, Cl161 2.11, Cl162 2.11, Cl163 2.11", "Cl160": "Ge159 2.11"}, "loewdin_charges_e": {"Ge159": 1.06, "Cl160": -0.19, "mean of all atoms": 0.06}, "homo_lumo_gap_eV": {"r²SCAN+rVV10": 5.29, "HSE06-D3(BJ)": 6.33}}, {"state": "the path's start", "is": "a minimum", "energy_eV": -0.4, "lengths_Å": {"Ge159–Si11": 4.29, "Cl160–Si12": 3.13, "Ge159–Cl160": 2.14}, "bonded_neighbours_Å": {"Si11": "Si12 2.32, Si27 2.38, Si23 2.38", "Si12": "Si11 2.32, Si28 2.33, Si24 2.33", "Ge159": "Cl161 2.11, Cl163 2.11, Cl162 2.11, Cl160 2.14", "Cl160": "Ge159 2.14"}, "loewdin_charges_e": {"Si11": -0.17, "Si12": 0.23, "Ge159": 1.05, "Cl160": -0.17, "mean of all atoms": 0.04}, "gap_eV": {"r²SCAN+rVV10": 1.29, "HSE06-D3(BJ)": 1.69}, "dipole_e_Å": 0.3}, {"state": "the saddle", "is": "a saddle", "energy_eV": -0.31, "lengths_Å": {"Ge159–Si11": 3.64, "Cl160–Si12": 2.48, "Ge159–Cl160": 2.23}, "angles_deg": {"Cl160–Ge159–Si11": 76, "Ge159–Cl160–Si12": 107}, "imaginary_wavenumber_per_cm": 94, "bonded_neighbours_Å": {"Si11": "Si12 2.36, Si27 2.38, Si23 2.38", "Si12": "Si28 2.34, Si24 2.34, Si11 2.36, Cl160 2.48", "Ge159": "Cl163 2.12, Cl161 2.12, Cl162 2.13, Cl160 2.23", "Cl160": "Ge159 2.23, Si12 2.48"}, "loewdin_charges_e": {"Si11": -0.22, "Si12": 0.25, "Ge159": 0.99, "Cl160": -0.09, "mean of all atoms": 0.04}, "gap_eV": {"r²SCAN+rVV10": 0.84, "HSE06-D3(BJ)": 1.34}, "dipole_e_Å": 0.31}, {"state": "the path's end", "is": "a minimum", "energy_eV": -3.3, "lengths_Å": {"Ge159–Si11": 2.4, "Cl160–Si12": 2.07, "Ge159–Cl160": 4.35}, "bonded_neighbours_Å": {"Si11": "Si23 2.35, Si27 2.35, Si12 2.42, Ge159 2.40", "Si12": "Cl160 2.07, Si24 2.35, Si28 2.35, Si11 2.42", "Ge159": "Cl162 2.14, Cl163 2.17, Cl161 2.17, Si11 2.40", "Cl160": "Si12 2.07"}, "loewdin_charges_e": {"Si11": 0.01, "Si12": 0.39, "Ge159": 0.78, "Cl160": -0.23, "mean of all atoms": 0.04}, "gap_eV": {"r²SCAN+rVV10": 1.93, "HSE06-D3(BJ)": 2.39}, "dipole_e_Å": -0.28}]}, "structures": {"about": "Positions in Å of the reacting groups and the atoms that hold them, with the vacuum along +z. The slab is periodic in its plane, so two bonded atoms may be printed a cell apart. The minima and saddles are r²SCAN+rVV10's.", "the path's start": "Si11 8.24 7.69 15.22; Si12 10.46 7.69 14.55; Si23 7.81 5.82 13.80; Si24 11.42 5.72 13.75; Si27 7.81 9.55 13.80; Si28 11.42 9.65 13.75; Ge159 10.80 7.69 18.67; Cl160 12.26 7.69 17.10; Cl161 9.63 5.94 18.51; Cl162 11.83 7.69 20.51; Cl163 9.62 9.43 18.51", "the saddle": "Si11 8.27 7.69 15.22; Si12 10.57 7.69 14.68; Si23 7.80 5.83 13.81; Si24 11.42 5.72 13.74; Si27 7.80 9.55 13.81; Si28 11.42 9.65 13.74; Ge159 9.99 7.69 18.42; Cl160 11.64 7.69 16.91; Cl161 8.93 5.86 18.42; Cl162 11.16 7.69 20.21; Cl163 8.92 9.51 18.42", "the path's end": "Si11 8.43 7.69 14.91; Si12 10.85 7.69 14.95; Si23 7.79 5.74 13.76; Si24 11.43 5.75 13.75; Si27 7.79 9.64 13.76; Si28 11.43 9.63 13.75; Ge159 7.28 7.68 17.01; Cl160 11.63 7.69 16.88; Cl161 5.95 5.98 17.15; Cl162 8.43 7.67 18.82; Cl163 5.96 9.39 17.16"}, "run_times": ["relaxations with the learned potential PET-MAD and D3(BJ) (158 atoms): 36 s on 8 vCPUs (Intel Xeon).", "search for the step's paths with the learned potential PET-MAD and D3(BJ) (163 atoms): 1,250 s on 16 vCPUs (Intel Xeon).", "r²SCAN+rVV10 relaxation in our DFT code, with the learned potential PET-MAD choosing the steps, 2 runs (158 to 163 atoms): 67 to 131 s each on 16 vCPUs (AMD EPYC).", "r²SCAN+rVV10 single point in our DFT code, with a search for lower electronic states, 8 runs (158 to 163 atoms): 122 to 556 s each on 16 vCPUs (AMD EPYC, Intel Xeon).", "r²SCAN+rVV10 relaxation of a molecule in our DFT code, with the learned potential PET-MAD choosing the steps (5 atoms): 18 s on 8 vCPUs (AMD EPYC).", "r²SCAN+rVV10 single point of a molecule in our DFT code, with a search for lower electronic states (5 atoms): 20 s on 8 vCPUs (AMD EPYC).", "r²SCAN+rVV10 search for saddles and their ends in our DFT code, with the learned potential PET-MAD choosing the steps, 2 runs (163 atoms): 758 to 1,176 s each on 16 vCPUs (AMD EPYC, AMD EPYC 9755).", "rev-vdW-DF2 single point of a molecule in our DFT code, with a search for lower electronic states (5 atoms): 14 s on 8 vCPUs (AMD EPYC).", "RPBE single point of a molecule in our DFT code, with a search for lower electronic states (5 atoms): 8 s on 8 vCPUs (AMD EPYC).", "HSE06-D3(BJ) single point of a molecule in our DFT code, with a search for lower electronic states (5 atoms): 18 s on 8 vCPUs (AMD EPYC).", "rev-vdW-DF2 single point in our DFT code, with a search for lower electronic states (158 atoms): 67 s on 16 vCPUs (AMD EPYC).", "RPBE single point in our DFT code, with a search for lower electronic states (158 atoms): 57 s on 16 vCPUs (AMD EPYC).", "HSE06-D3(BJ) single point in our DFT code, with a search for lower electronic states (158 atoms): 22 s on one H200.", "rev-vdW-DF2 single points on 3 structures in our DFT code, with a search for lower electronic states, 2 runs (163 atoms): 298 to 370 s each on 16 vCPUs (AMD EPYC).", "RPBE single points on 3 structures in our DFT code, with a search for lower electronic states, 2 runs (163 atoms): 221 to 240 s each on 16 vCPUs (AMD EPYC).", "HSE06-D3(BJ) single points on 3 structures in our DFT code, with a search for lower electronic states (163 atoms): 73 s on one H200.", "r²SCAN+rVV10 force constants by finite differences in our DFT code, 7 runs (158 to 163 atoms): 352 to 1,919 s each on 16 vCPUs (AMD EPYC, Intel Xeon).", "r²SCAN+rVV10 force constants by finite differences in our DFT code (5 atoms): 67 s on 8 vCPUs (AMD EPYC).", "search for paths from the adsorbed complex with the learned potential PET-MAD and D3(BJ) (163 atoms): 2,636 s on 8 vCPUs (Intel Xeon).", "r²SCAN+rVV10 search for a saddle in our DFT code, with the learned potential PET-MAD choosing the steps (163 atoms): 409 s on 16 vCPUs (AMD EPYC 9755).", "HSE06-D3(BJ) single points on 3 structures in our DFT code, with a search for lower electronic states (163 atoms): 68 s on one H100.", "single points of a molecule or a capped cluster in HSE06-D3(BJ), ωB97M-V, r²SCAN+rVV10, in a triple-zeta basis, in our DFT code, 5 runs (5 to 26 atoms): 5 to 73 s each on 8 vCPUs (AMD EPYC, AMD EPYC 9755)."]}